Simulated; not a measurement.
{"formula": "MnIrPd6", "space_group": "Fm-3m", "property": "magnetic moments under pressure", "method": {"name": "r²SCAN, from cells of slightly less and more volume with the shape and atoms relaxed, at 0 K", "program": "dft", "known_error": "In our tests of r²SCAN on three strongly magnetic metals, the net moment's fall with pressure was within 12% of the measured one in two of them, but three times too small in YFe₂, and in 29 crystals whose d ln m/d ln V was 1 or more, another meta-GGA found no magnetic order in half, and typically differed by a factor of two in the rest."}, "notes": ["The values leave out spin–orbit coupling.", "The remaining notes are on the crystal's structure and ground state.", "r²SCAN can give a metal moments that are too large, or that the real one lacks, and can choose the wrong order."], "values": {"log_moment_slope_with_log_volume": 0.4, "hydrostatic_bulk_modulus_GPa": 195}, "structure": {"cell": {"a": 7.788}, "sites": [["Mn", "4a", 0, 0, 0], ["Ir", "4b", 0.5, 0.5, 0.5], ["Pd", "24d", 0, 0.25, 0.25]], "relaxed_in": "r²SCAN", "starting_structure": "a calculated one from the Open Quantum Materials Database"}, "ground_state": {"method": "r²SCAN", "program": "dft", "energy_above_hull_meV_per_atom": 58, "magnetic_order": "antiferromagnetic"}, "notes_on_the_results": {"notes": ["With 2% less and more volume (steps of 0.02 in ln V), and the shape and atoms relaxed, in the same magnetic order, the pressure changes by +4.12 and −3.69 GPa, which is a bulk modulus of 195 GPa.", "The integral of the spin density's size, which is 0.60 μB per atom, changes by −0.74% when squeezed and by +0.87% when stretched, so d ln m/d ln V is 0.40."]}, "run_times": {"this_property": ["r²SCAN relaxation in a fixed cell, 7 runs (16 atoms, 392 k-points, spin-polarised, 1 step): 22 to 37 s each on 16 vCPUs (AMD EPYC), summing to 3.2 min."]}}